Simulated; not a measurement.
{"formula": "SiO2", "space_group": "Cc", "property": "band gap under pressure", "method": {"name": "r²SCAN, from cells of slightly less and more volume with the shape and atoms relaxed, at 0 K", "program": "dft", "known_error": "In our tests of r²SCAN on nine mostly stiff crystals without moments, the gap's dE/d ln V was on average 1.0 eV from the measured one and its dE/dP 7 meV per GPa, though a soft crystal's error per GPa can be many times that."}, "notes": ["The remaining notes are on the crystal's structure and ground state.", "A real form can lie above another if it is made at high pressure or temperature. DFT can also misrank two forms, as r²SCAN puts rutile above anatase, and hcp Co above bcc.", "The gap in r²SCAN is typically 20 to 30% too narrow, by our tests."], "caution": "Some of these results are doubtful; see the notes after them.", "structure": {"cell": {"a": 18.546, "b": 5.013, "c": 23.824, "beta": 105.89}, "sites": [["Si", "4a", 0, 0.0393, 0], ["Si", "4a", 0.0224, 0.4466, 0.2408], ["Si", "4a", 0.0267, 0.0542, 0.8155], ["Si", "4a", 0.0955, 0.4615, 0.5345], ["Si", "4a", 0.1437, 0.4416, 0.6708], ["Si", "4a", 0.1815, 0.0621, 0.3987], ["Si", "4a", 0.2242, 0.4374, 0.9765], ["Si", "4a", 0.2432, 0.0587, 0.1988], ["Si", "4a", 0.2998, 0.0404, 0.8334], ["Si", "4a", 0.3724, 0.0477, 0.6404], ["Si", "4a", 0.38, 0.4524, 0.0666], ["Si", "4a", 0.3951, 0.4584, 0.3727], ["O", "4a", 0.0314, 0.141, 0.2627], ["O", "4a", 0.0312, 0.3386, -0.0017], ["O", "4a", 0.0351, 0.3594, 0.7967], ["O", "4a", 0.0709, 0.1607, 0.514], ["O", "4a", 0.084, 0.4943, 0.7068], ["O", "4a", 0.0926, 0.0101, 0.3739], ["O", "4a", 0.1037, 0.4986, 0.6029], ["O", "4a", 0.1751, 0.4761, 0.0224], ["O", "4a", 0.1711, 0.1354, 0.6801], ["O", "4a", 0.1957, 0.3652, 0.4215], ["O", "4a", 0.2167, 0.1345, 0.9529], ["O", "4a", 0.2153, 0.3647, 0.194], ["O", "4a", 0.2201, 0.0163, 0.3463], ["O", "4a", 0.2916, 0.0007, 0.7649], ["O", "4a", 0.2943, 0.0117, 0.155], ["O", "4a", 0.3108, 0.4981, 0.0093], ["O", "4a", 0.3245, 0.3426, 0.8523], ["O", "4a", 0.3637, 0.1575, 0.371], ["O", "4a", 0.3732, 0.3522, 0.6187], ["O", "4a", 0.3807, 0.1479, 0.0887], ["O", "4a", 0.4398, -0.0013, 0.1985], ["O", "4a", 0.4428, 0.469, 0.9379], ["O", "4a", 0.4469, 0.4888, 0.3287], ["O", "4a", 0.4573, 0.4875, 0.5503]], "relaxed_in": "r²SCAN", "starting_structure": "a measured one from the Crystallography Open Database"}, "values": {"gap_slope_with_pressure_meV_per_GPa": 122, "gap_slope_with_log_volume_eV": -2.24, "least_direct_gap_slope_with_log_volume_eV": -2.24, "hydrostatic_bulk_modulus_GPa": 18.3}, "measured": ["Measured on SiO2 (amorphous, fused quartz): bulk modulus 36.4 GPa (ultrasonic).", "Measured on SiO2 (amorphous, fused silica): bulk modulus 38 GPa.", "Measured on SiO2 (amorphous): bulk modulus 36 GPa."], "ground_state": {"method": "r²SCAN", "program": "dft", "energy_above_hull_meV_per_atom": 7, "band_gap_eV": 6.36, "magnetic_order": "none"}, "notes_on_the_results": {"notes": ["With 2% less and more volume (steps of 0.02 in ln V), and the shape and atoms relaxed, the pressure changes by +0.38 and −0.36 GPa, which is a bulk modulus of 18.3 GPa. Each 1% of volume changes a by 0.32%, b by 0.31% and c by 0.35%, and the angles too.", "The r²SCAN gap changes by +45 meV when squeezed and by −45 meV when stretched, so dE/d ln V is −2.24 eV and dE/dP is 122.3 meV per GPa.", "The gap stays direct, so the least direct gap has nearly the same slope.", "Its elastic constants didn't settle whether the structure is mechanically stable, and these results are for it with its symmetry kept.", "The remaining notes are on the crystal's structure and ground state.", "The crystal lies 7 meV per atom above another structure of this formula, a measured one (COD 9005017) in space group P3_221."]}, "run_times": {"this_property": ["r²SCAN relaxation in a fixed cell, 7 runs (72 atoms, 48 k-points): from 53 s (3 steps) to 4.8 min (4 steps) on 16 vCPUs, summing to 19 min.", "r²SCAN single point with band energies, 3 runs (72 atoms, 12 k-points, bands at 22 k-points): 21 to 22 s each on 16 vCPUs (AMD EPYC), summing to 64 s.", "Together these used 5.4 vCPU-hours."]}}